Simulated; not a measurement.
{"formula": "Rb3NaCo2Br8", "space_group": "P-3m1", "property": "magnetic ground state among collinear orders", "method": {"name": "r²SCAN+U+rVV10 (U = 2.3 eV on Co)", "program": "dft", "known_error": "On oxides and halides with a U in our tests, it told rightly whether a magnet has a net moment or is an antiferromagnet in 158 of 184, missed measured ordered moments by 0.3 μB on average, and gave an order to 10 of 11 that really have none. Its competing phases and elements may have used any of our builds. Put on one zero, their energies agreed within 0.13 meV per atom in nine of ten, but about one magnetic run in fifty ended in another state."}, "notes": ["The moments are spins alone, and a site's is that within a sphere whose radius is about 0.4 of its atom's shortest bond.", "A label such as Br1 counts that element's sites, in the structure's order.", "In our tests on five chlorides and bromides, the gap in r²SCAN with a U was up to 1.5 eV too narrow."], "caution": "Some of these results are doubtful; see the notes after them.", "values": {"magnetic_order": "antiferromagnetic", "kind_of_order_is_decided_in_this_method": true, "net_moment_μB_per_formula_unit": 0.0, "site_moments_μB": {"Co": [2.58, -2.58], "Br1": [0.04, -0.04], "Br2": [0.04, -0.04]}, "list_of_orders": [{"order": "the ground state's order (spins opposed in 2/3 of the Co–Co pairs at 5.83 Å and 2/3 at 7.14 Å)", "energy_meV_per_magnetic_atom": -2.1}, {"order": "spins opposed in 1/3 of the Co–Co pairs at 5.83 Å and 2/3 at 7.14 Å", "energy_meV_per_magnetic_atom": -2.1}, {"order": "spins opposed in 1/3 of the Co–Co pairs at 5.83 Å and 1/3 at 7.14 Å", "energy_meV_per_magnetic_atom": -1.9}, {"order": "spins opposed in 2/3 of the Co–Co pairs at 5.83 Å and 1/3 at 7.14 Å", "energy_meV_per_magnetic_atom": -1.9}, {"order": "spins opposed in all of the Co–Co pairs at 5.83 Å and all at 7.14 Å", "energy_meV_per_magnetic_atom": -0.8}, {"order": "parallel spins", "energy_meV_per_magnetic_atom": 0}]}, "structure": {"cell": {"a": 7.557, "c": 9.529}, "sites": [["Rb", "1a", 0, 0, 0], ["Rb", "2d", "1/3", "2/3", 0.3856], ["Na", "1b", 0, 0, 0.5], ["Co", "2d", "1/3", "2/3", 0.7967], ["Br", "2d", "1/3", "2/3", 0.044], ["Br", "6i", 0.1656, 0.8344, 0.6919]], "relaxed_in": "r²SCAN+U+rVV10 (U = 2.3 eV on Co)", "starting_structure": "a calculated one from the Alexandria database"}, "ground_state": {"method": "r²SCAN+U+rVV10", "program": "dft", "energy_above_hull_meV_per_atom": 38}, "notes_on_the_results": {"notes": ["By their coarse meshes of k-points, the list's energies can be several meV off.", "Spins are opposed in 2/3 of the Co–Co pairs at 5.83 Å and in 2/3 at 7.14 Å. The spins form alternating (102) layers, 3.9 Å apart.", "This is the lowest state found from nine collinear starts. The list's distances and energies, per Co, are from rougher runs with fewer k-points, on the structure relaxed from parallel spins. With the full k-points, and relaxed only where that promised a gain, this state lies 2.1 meV per Co below parallel spins. Relaxing this order promised next to no gain, so its structure is the one to which the parallel start relaxed. The list leaves out further states, from −0.8 up.", "The electrons with a U may settle in several states, and this is the lowest that a search found in this cell."]}}